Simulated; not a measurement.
{"formula": "Mg8Pd2Sn3", "space_group": "Cmmm", "property": "electric field gradients and quadrupole couplings", "method": {"name": "r²SCAN", "program": "our DFT code", "known_error": "In our tests on 74 crystals, 83 quadrupole couplings of various elements lay typically 10% from the measured ones, and within 25% four times in five, though small ones can be far off."}, "notes": ["The gradients are for atoms at rest. Vzz is the tensor's principal value of largest size. A coupling is the size of eQVzz/h, for the isotope's tabulated quadrupole moment Q (Stone, IAEA, INDC(NDS)-0833, 2021). A site's number counts its element's sites in the structure's order.", "Spin–orbit coupling is left out, which can move the gradients at and beside Sn. In our tests it moved some heavy elements' by next to nothing, and Bi's in Bi₂Se₃ by over half.", "The gradient at Pd is what is left of large parts that cancel. In our repeats of gradients over 0.3 × 10²¹ V/m² that passed our other checks, our DFT code's and VASP's sizes differed by over a quarter at 3 of 36 sites of Pd and 12 of 55 of Pt."], "caution": "Some of these results are doubtful; see the notes after them.", "values": {"sites": {"Mg1": {"Vzz_1e21_V_per_m2": 1.4, "asymmetry": 0.14, "Vzz_axis": "along a", "isotope": "25Mg", "quadrupole_coupling_size_MHz": 6.76, "highest_NQR_line_MHz": 2.02}, "Mg2": {"Vzz_1e21_V_per_m2": 1.68, "asymmetry": 0.08, "Vzz_axis": "along a", "isotope": "25Mg", "quadrupole_coupling_size_MHz": 8.07, "highest_NQR_line_MHz": 2.42}, "Mg3": {"Vzz_1e21_V_per_m2": 0.76, "asymmetry": 0.9, "Vzz_axis": "along c", "isotope": "25Mg", "quadrupole_coupling_size_MHz": 3.66, "highest_NQR_line_MHz": 0.983}, "Pd": {"Vzz_1e21_V_per_m2": -1.91, "asymmetry": 0.06, "isotope": "105Pd", "quadrupole_coupling_size_MHz": 30.4, "highest_NQR_line_MHz": 9.12}, "Sn1": {"Vzz_1e21_V_per_m2": -15.6, "asymmetry": 0.82}, "Sn2": {"Vzz_1e21_V_per_m2": -15.8, "asymmetry": 0.89}}}, "structure": {"cell": {"a": 8.888, "b": 13.656, "c": 4.775}, "sites": [["Mg", "4i", 0, 0.171, 0], ["Mg", "4i", 0, 0.3763, 0], ["Mg", "8q", 0.2163, 0.1405, 0.5], ["Pd", "4j", 0, 0.2818, 0.5], ["Sn", "2c", 0.5, 0, 0.5], ["Sn", "4g", 0.2034, 0, 0]], "relaxed_in": "r²SCAN", "starting_structure": "a calculated one from the Alexandria database"}, "ground_state": {"method": "r²SCAN", "program": "our DFT code", "energy_above_hull_meV_per_atom": 120, "magnetic_order": "none"}, "notes_on_the_results": {"notes": ["At Pd, Sn1 and Sn2, a coarser mesh of k-points may change the gradient by up to a quarter, or by 0.04 × 10²¹ V/m² where it is small.", "Where the asymmetry is near 1, Vzz's sign and axis say little."]}, "run_times": {"this_property": ["Our DFT code, r²SCAN single point with electric field gradients, 2 runs (13 atoms): 14 s (324 k-points) and 21 s (672 k-points) on 16 vCPUs (Intel Xeon)."]}}